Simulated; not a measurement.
{"formula": "CrFePt6", "space_group": "P4/mmm", "property": "magnetic moments under pressure", "method": {"name": "r²SCAN, from cells of slightly less and more volume with the shape and atoms relaxed, at 0 K", "program": "dft", "known_error": "In our tests of r²SCAN on three strongly magnetic metals, the net moment's fall with pressure was within 12% of the measured one in two of them, but three times too small in YFe₂, and in 29 crystals whose d ln m/d ln V was 1 or more, another meta-GGA found no magnetic order in half, and typically differed by a factor of two in the rest."}, "notes": ["The values leave out spin–orbit coupling.", "The remaining notes are on the crystal's structure and ground state.", "r²SCAN can give a metal moments that are too large, or that the real one lacks, and can choose the wrong order."], "values": {"log_moment_slope_with_log_volume": 0.5, "hydrostatic_bulk_modulus_GPa": 240}, "structure": {"cell": {"a": 3.9, "c": 7.76}, "sites": [["Cr", "1a", 0, 0, 0], ["Fe", "1b", 0, 0, 0.5], ["Pt", "1c", 0.5, 0.5, 0], ["Pt", "1d", 0.5, 0.5, 0.5], ["Pt", "4i", 0, 0.5, 0.2533]], "relaxed_in": "r²SCAN", "starting_structure": "a calculated one from the Alexandria database"}, "ground_state": {"method": "r²SCAN", "program": "dft", "energy_above_hull_meV_per_atom": 0, "magnetic_order": "antiferromagnetic"}, "notes_on_the_results": {"notes": ["With 2% less and more volume (steps of 0.02 in ln V), and the shape and atoms relaxed, in the same magnetic order, the pressure changes by +5.05 and −4.55 GPa, which is a bulk modulus of 240 GPa. Each 1% of volume changes a by 0.33% and c by 0.33%.", "The integral of the spin density's size, which is 0.97 μB per atom, changes by −1.01% when squeezed and by +0.98% when stretched, so d ln m/d ln V is 0.50."]}, "run_times": {"this_property": ["r²SCAN relaxation in a fixed cell, 7 runs (16 atoms, 392 k-points, spin-polarised): from 24 s (1 step) to 42 s (3 steps) on 16 vCPUs (AMD EPYC), summing to 3.8 min."]}}